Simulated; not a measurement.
{"formula": "LaCH", "space_group": "C2/m", "property": "orbital make-up of the electronic states", "method": {"name": "r²SCAN, with Löwdin's projections of the states", "program": "our DFT code", "known_error": "In our tests on 61 crystals, our DFT code and VASP agreed within 0.05 eV on a centre and 1 point on a share nine times in ten, but another choice of orbitals often changes a share by 10 to 60% of itself, and typically moves a centre by 0.1 eV, or by 0.3 for an early metal's d and 0.7 for a metal's p."}, "notes": ["Our DFT code projects the states on free atoms' orbitals, made orthogonal by Löwdin's method, and our own script averages over energy, so counts and shares are approximate.", "A shell's centre is the mean energy of the middle 80% of its filled states, over all its element's atoms, and its marks are the means around their 10% and 90% points. Its count includes its share of the bonds, so a formally empty shell has one too.", "Energies are from the Fermi level, and states are counted down to −12 eV, or −17 for La 5d and C 2p. A shell may have gaps between its marks, so its centre is a mean and needn't be a level. Weight in a distant band can pull a mark far out, and the centre too.", "Densities of states are of both spins, and are converged to about 5%, except beside narrow peaks and in dips. Those at the Fermi level are averaged over about 0.1 eV, so beside a steep edge they take in its tail.", "The rest of the states lies in shells that aren't named, such as most elements' outer s, or in no orbital, as between the atoms. Most metals' empty p shells aren't projected on, so their neighbours' counts and shares take in part of that weight.", "The d shell of La is wide enough to take in part of the neighbours' states, so its weight in the filled states and at the Fermi level can be too high.", "The f shell of La is empty in the free atom, so its count is mixed in from other states, and its weight in the filled states and at the Fermi level depends much on the projection."], "structure": {"cell": {"a": 7.302, "b": 4.012, "c": 6.694, "beta": 94.98}, "sites": [["La", "4i", 0.1485, 0, 0.2447], ["C", "4i", 0.4311, 0, 0.0558], ["H", "4i", 0.1864, 0, 0.611]], "relaxed_in": "r²SCAN", "starting_structure": "a calculated one from the Open Quantum Materials Database"}, "values": {"filled_shells": {"La 5d": {"electrons_per_atom": 1.8, "centre_eV": -3.13, "lower_mark_eV": -6.4, "upper_mark_eV": -0.3}, "La 4f": {"electrons_per_atom": 0.2, "centre_eV": -2.75, "lower_mark_eV": -5.5, "upper_mark_eV": -0.2}, "C 2p": {"electrons_per_atom": 3.0, "centre_eV": -4.39, "lower_mark_eV": -9.5, "upper_mark_eV": -2.2}, "H 1s": {"electrons_per_atom": 1.2, "centre_eV": -3.87, "lower_mark_eV": -5.0, "upper_mark_eV": -3.1}}, "states_at_the_fermi_level_per_eV_per_atom": 0.3, "mean_states_per_eV_per_atom_in_ranges_from_the_fermi_level": {"−1.5 to 0 eV": 0.21, "−0.3 to 0 eV": 0.3, "0 to 0.3 eV": 0.27, "0 to 1.5 eV": 0.36}, "shares_at_the_fermi_level_percent": {"La 5d": 61, "C 2p": 24, "La 4f": 10, "H 1s": 1, "the rest": 4}, "states_at_the_fermi_level_per_eV_per_atom_of_its_element": {"La 5d": 0.55, "La 4f": 0.089, "C 2p": 0.22, "H 1s": 0.009}}, "ground_state": {"method": "r²SCAN", "program": "our DFT code", "energy_above_hull_meV_per_atom": 0, "magnetic_order": "none"}, "notes_on_the_results": {"notes": ["Within 1.5 eV of the Fermi level the density of states, per eV and atom and averaged over about 0.1 eV, is highest (0.54) at the upper end of that range. Within 1.5 eV of the Fermi level it is lowest (0.12) at the lower end of that range."]}, "run_times": {"this_property": ["Our DFT code, r²SCAN single point with density of states (6 atoms, 600 k-points, 3,610-point k-mesh for the density of states): 31 s on 16 vCPUs (Intel Xeon)."]}}